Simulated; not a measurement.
{"formula": "PbO", "space_group": "P4/nmm", "property": "point defect", "of": {"defect": "S on O's site"}, "method": {"name": "HSE06 supercell at one k-point, with the atoms relaxed from where r²SCAN+rVV10 left them after a search in PBEsol, and corrected for its size, with r²SCAN+rVV10's changes of energy in a larger supercell of 100 atoms", "program": "VASP 6.6.1, with our DFT code for the band gap and the permittivities, and pydefect 0.10.1 for the correction", "known_error": "This sort of defect wasn't checked systematically, but donors' levels deeper than 0.1 eV were 0.3 eV from measured ones on average, and anion vacancies' 0.5 eV; those tests had no larger supercell and no relaxation in the hybrid."}, "notes": ["Charges from +2 to −2 were calculated, in a supercell of 48 atoms whose images lie 10.2 Å apart. There, at one mean-value k-point, away from Γ, VASP relaxed 16 defect structures with PBEsol, and then, with r²SCAN+rVV10, the best at each charge that the defect held. A relaxation stops, often at its first step in the second functional, once it is predicted to gain under 4 meV more in the first or 8 meV in the second, and that gain is counted. One that runs out of steps may have up to 50 meV left. The size correction (after Kumagai and Oba) uses a static permittivity of 8.5 to 19.5 by axis.", "An electron that might trap itself beside it wasn't sought. Only the nearest neighbours are listed, so longer bonds may be left out.", "The remaining notes are on the crystal's structure and ground state.", "The gap in r²SCAN+rVV10 is typically 20 to 30% too narrow, by our tests."], "caution": "Some of these results are doubtful; see the notes after them.", "values": {"host_band_gap_eV": 1.96, "stable_charges": [2, 0], "further_charges_may_be_stable": true, "transition_levels": [{"charges": "+2/0", "above_valence_band_eV": 0.37, "below_conduction_band_eV": 1.59}]}, "structure": {"origin_choice": 2, "cell": {"a": 3.979, "c": 5.012}, "sites": [["Pb", "2c", 0.25, 0.25, 0.2363], ["O", "2a", 0.75, 0.25, 0]], "relaxed_in": "r²SCAN+rVV10", "starting_structure": "a measured one from the Crystallography Open Database"}, "ground_state": {"method": "r²SCAN+rVV10", "program": "our DFT code", "energy_above_hull_meV_per_atom": 0, "magnetic_order": "none"}, "notes_on_the_results": {"notes": ["VASP then relaxed the perfect cell and two of the defect's structures in HSE06, on the same lattice but without dispersion forces. The perfect cell's atoms moved by up to 0.02 Å, which gained 0.07 eV, and the defect's structures were given the same moves beforehand. The valence-band top is the perfect cell's highest level, moved by r²SCAN's step from its k-point to the true top. The gap of 1.96 eV is HSE06's by our DFT code on r²SCAN's structure, plus the 0.07 eV by which relaxing widened it at the cell's k-point. These values leave out spin–orbit coupling, which narrows the ground state's gap by 0.05 eV.", "With r²SCAN+rVV10, VASP also relaxed the states that are stable or nearly so in a larger supercell, of 100 atoms whose images lie 12.9 Å apart, and corrected them likewise. That changed their energies by −0.34 eV at +2 and +0.09 eV at 0. HSE06 wasn't run in that cell, and its energies at those charges are given the same changes. A still larger cell might move a level by up to as much again, either way.", "As the Fermi level rises through the gap, the defect's charge goes from +2 to 0. (+2/0) lies 0.37 eV above the valence-band top and 1.59 eV below the conduction-band bottom. It takes more than one electron at once, and there the charge +1 lies at most 0.37 eV higher (which is what a free hole adds to the charge of 0), so the size of any negative U isn't known. No negative state was found to be stable in the gap.", "Counting from the valence-band top, the study from r²SCAN+rVV10's energies, in HSE06's gap of 1.89 eV on r²SCAN's structure, has (+2/0) at 0.21 eV.", "At a charge of 0, it has 4 Pb at 2.63 to 2.70 Å and 4 O at 3.02 to 3.09 Å, where O had 4 Pb at 2.31 Å and 4 O at 2.81 Å, and lies 0.9 Å off the site. At a charge of +2, it has 1 O at 1.68 Å, where O had 4 Pb at 2.31 Å and 3 O at 2.81 Å (of which 4 Pb are now 2.64 to 2.80 Å away and 2 O are now 3.03 Å away), and lies 0.4 Å off the site, and one O atom has moved 0.8 Å towards the defect's site.", "The defect's own relaxation in HSE06 gained 0.04 eV at +2 and 0.02 eV at 0."]}, "run_times": {"this_property": ["Our DFT code, r²SCAN single point, 2 runs (4 atoms): 4 s (108 k-points) and 4 s (490 k-points) on 4 vCPUs (Intel Xeon).", "Our DFT code, r²SCAN single point with band energies, 3 runs (4 atoms): from 3 s (108 k-points, bands at 89 k-points) to 5 s (216 k-points, bands at 4 k-points) on 4 vCPUs, summing to 12 s.", "Our DFT code, HSE06 single point with band energies (4 atoms, 108 k-points, bands at 1 k-point): 11 s on 16 vCPUs (AMD EPYC).", "Our DFT code, r²SCAN DFPT Γ-point phonons, permittivity and Born charges with their ground state (4 atoms, 192 k-points, further k-points of its own for the field's response): 22 s on 4 vCPUs (AMD EPYC).", "pydefect, finite-size charge corrections, 16 runs: 2 to 4 s each on 4 vCPUs (AMD EPYC), summing to 41 s.", "Its runs, timed or not, include those on the perfect crystal, and the semilocal search for the defect's structures."]}}